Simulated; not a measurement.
{"formula": "K2CuF4", "space_group": "I4/mmm", "property": "orbital make-up of the electronic states", "method": {"name": "r²SCAN+U (U = 3 eV on Cu), with Löwdin's projections of the states", "program": "our DFT code", "known_error": "In our tests on eleven compounds of Cr to Ni, VASP's U, which acts on other orbitals than our DFT code's, gave the d states 1 to 9 points more of the valence edge, in one made the lowest empty state another band's, and moved the d states' centre up by up to 0.4 eV and the anion's p down by up to 0.6 in the five where those were compared, while another choice of orbitals often changes a share by 10 to 60% of itself."}, "notes": ["Our DFT code projects the states on free atoms' orbitals, made orthogonal by Löwdin's method, and our own script averages over energy, so counts and shares are approximate.", "A shell's centre is the mean energy of the middle 80% of its filled states, over all its element's atoms, and its marks are the means around their 10% and 90% points. Its count includes its share of the bonds, so a formally empty shell has one too.", "What a shell has below the lowest energy that is counted, as in the 2s bands of N, O and F, is left out, so its count can be short.", "Energies are from the valence-band top, and states are counted down to −12 eV, or −17 for K 3p. A shell may have gaps between its marks, so its centre is a mean and needn't be a level. Weight in a distant band can pull a mark far out, and the centre too.", "The U lowers the filled states of the shell that it acts on and raises the empty ones, so these figures depend on its size.", "The shares of the highest filled and the lowest empty state are means over any states that are degenerate with them. Those within 0.3 eV can differ, since a flatter band nearby can outweigh that state.", "The rest of the states lies in shells that aren't named, such as most elements' outer s, or in no orbital, as between the atoms. Most metals' empty p shells aren't projected on, so their neighbours' counts and shares take in part of that weight.", "The remaining notes are on the crystal's structure and ground state.", "A measured crystal that otherwise matches it is reported with a distortion to a lower symmetry, which the calculated one lacks.", "A real form can lie above another if it is made at high pressure or temperature. DFT can also misrank two forms, as r²SCAN puts rutile above anatase, and hcp Co above bcc.", "In our tests on five chlorides and bromides, the gap in r²SCAN with a U was up to 1.5 eV too narrow. We have tested no fluoride, whose gap may be several eV too narrow.", "r²SCAN+U can choose the wrong magnetic order, or give one to a crystal that really has none."], "caution": "The crystal's structure or ground state is in some doubt; see the notes after the results.", "values": {"filled_shells": {"K 3p": {"electrons_per_atom": 6.0, "centre_eV": -11.93, "lower_mark_eV": -12.1, "upper_mark_eV": -11.8}, "Cu 3d": {"electrons_per_atom": 9.1, "centre_eV": -3.59, "lower_mark_eV": -5.7, "upper_mark_eV": -1.5}, "F 2p": {"electrons_per_atom": 5.8, "centre_eV": -3.38, "lower_mark_eV": -5.2, "upper_mark_eV": -2.2}}, "shares_within_0.3_eV_of_the_valence_band_top_percent": {"Cu 3d": 52, "F 2p": 47, "the rest": 1}, "shares_within_0.3_eV_of_the_conduction_band_bottom_percent": {"Cu 3d": 79, "F 2p": 17, "the rest": 4}, "shares_of_the_highest_filled_state_percent": {"Cu 3d": 50, "F 2p": 49, "the rest": 1}, "shares_of_the_lowest_empty_state_percent": {"Cu 3d": 78, "F 2p": 16, "the rest": 6}}, "structure": {"cell": {"a": 4.137, "c": 12.584}, "sites": [["K", "4e", 0, 0, 0.3593], ["Cu", "2a", 0, 0, 0], ["F", "4c", 0, 0.5, 0], ["F", "4e", 0, 0, 0.1517]], "relaxed_in": "r²SCAN+U (U = 3 eV on Cu)", "starting_structure": "a calculated one from the Materials Project"}, "ground_state": {"method": "r²SCAN+U", "program": "our DFT code", "energy_above_hull_meV_per_atom": 10, "magnetic_order": "antiferromagnetic"}, "notes_on_the_results": {"notes": ["The highest energy at which K 3p holds most of the states is −11.74 eV, and the next band begins 5.05 eV above that.", "The remaining notes are on the crystal's structure and ground state.", "The crystal lies 10 meV per atom above another structure of this formula, a measured one (COD 1535261) in space group Cmce.", "The electrons with a U may settle in several states, and this is the lowest that a search found in this cell."]}, "run_times": {"this_property": ["Our DFT code, r²SCAN+U single point with density of states (14 atoms, 5×5×5 k-mesh, 1,210-point k-mesh for the density of states, spin-polarised): 46 s on 16 vCPUs (AMD EPYC)."]}}